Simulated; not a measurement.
{"formula": "La6RhIn2", "space_group": "P-62m", "property": "relaxed structure and formation energy", "method": {"name": "r²SCAN", "program": "dft", "known_error": "On alloys and other crystals with few anions or none in our tests, it missed measured formation enthalpies by 0.05 eV per atom and volumes by 1.5% on average. Its competing phases and elements may have used any of our builds. Put on one zero, their energies agreed within 0.13 meV per atom in nine of ten, but about one magnetic run in fifty ended in another state."}, "notes": ["A learned potential took the relaxation's first steps, and DFT finished it. No distortion of lower symmetry was looked for, except any that an order of spins or orbitals brings, so the crystal may be unstable against one.", "The hull is built from a list of measured and predicted phases of these elements, in the same method. Most of those were relaxed by a learned potential and then loosely by DFT, which in a few left the potential's cell as it was.", "In our tests the cohesive energies of 22 transition metals missed by 0.4 eV per atom on average, and a compound carries its elements' errors in proportion.", "The states at the Fermi level are averaged over about 0.1 eV.", "A label such as La1 counts that element's sites, in the structure's order.", "The formation energy is relative to double hcp La, fcc Rh and tetragonal In.", "Our list of phases has no other structure of this formula, so none was compared.", "r²SCAN can give a metal moments that are too large, or that the real one lacks, and can choose the wrong order."], "caution": "Some of these results are doubtful; see the notes after them.", "structure": {"cell": {"a": 9.167, "c": 3.952}, "sites": [["La", "3f", 0.4042, 0, 0], ["La", "3g", 0.7643, 0, 0.5], ["Rh", "1a", 0, 0, 0], ["In", "2d", "1/3", "2/3", 0.5]], "relaxed_in": "r²SCAN", "before_relaxation": {"source": "a calculated one from the Alexandria database", "space_group": "P-62m", "cell": {"a": 9.118, "c": 3.92}, "sites": [["La", "3f", 0.3998, 0, 0], ["La", "3g", 0.7599, 0, 0.5], ["Rh", "1a", 0, 0, 0], ["In", "2d", "1/3", "2/3", 0.5]]}}, "values": {"formation_energy_eV_per_atom": -0.515, "energy_above_hull_meV_per_atom": 40, "cohesive_energy_eV_per_atom": 4.27, "band_gap_eV": 0.0, "states_at_fermi_level_per_eV_per_atom": 1.09, "unenhanced_sommerfeld_coefficient_mJ_per_K2_per_mol_of_atoms": 2.57, "density_g_per_cm3": 6.73, "volume_Å3_per_atom": 31.95, "magnetic_order": "antiferromagnetic", "kind_of_order_is_decided_in_this_method": false, "net_moment_μB_per_formula_unit": 0.0, "dimensions_of_bonding": 3, "is_polar": false, "nearest_neighbours_Å": {"La–Rh": 2.93, "La–In": 3.42}, "neighbours": {"La1": "4 In at 3.42 Å, 1 Rh at 3.70 Å and 8 La (4 at 3.78, 2 at 3.85 and 2 at 3.95 Å)", "La2": "2 Rh at 2.93 Å (85° apart), 2 In at 3.59 Å and 10 La at 3.74 to 3.95 Å", "Rh": "9 La (6 at 2.93 and 3 at 3.70 Å)", "In": "9 La (6 at 3.42 and 3 at 3.59 Å)"}, "shortest_distances_of_other_pairs_Å": {"Rh–Rh": 3.95, "In–In": 3.95}, "lowest_mixture_of_other_formulas": [{"formula": "La8RhIn3", "space_group": "P6_3mc", "share_of_atoms": 0.849, "formation_energy_eV_per_atom": -0.547, "structure_is_by_analogy": true}, {"formula": "La15Rh5In2", "space_group": "R3m", "share_of_atoms": 0.111, "formation_energy_eV_per_atom": -0.576, "structure_is_by_analogy": true}, {"formula": "La5Rh3", "space_group": "P-1", "share_of_atoms": 0.04, "formation_energy_eV_per_atom": -0.67, "structure_is_from": "Alexandria"}], "energy_above_that_mixture_meV_per_atom": 40}, "notes_on_the_results": {"notes": ["The relaxed crystal is itself among the listed phases, one from Alexandria.", "The magnetic order is undecided, since the lowest states are too close to rank with confidence.", "In its magnetic order, a distortion shifts atoms by up to 0.02 Å, which is averaged out in the structure that is given."]}, "run_times": {"relaxation_and_ground_state": ["The learned potential PET-MAD, first guess at the structure, which DFT may not use (9 atoms): 13 s on 4 vCPUs (AMD EPYC).", "r²SCAN single point, 7 runs (9 atoms): from 14 s (144 k-points, light settings) to 89 s (144 k-points, spin-polarised, light settings) on 4 vCPUs (AMD EPYC), summing to 5.7 min.", "r²SCAN single point, 7 runs (spin-polarised): from 27 s (18 atoms, 80 k-points, light settings) to 89 s (18 atoms, 72 k-points, light settings) on 16 vCPUs (AMD EPYC), summing to 7.1 min.", "r²SCAN relaxation, 7 runs (spin-polarised): from 54 s (9 atoms, 225 k-points, 5 steps) to 3.8 min (18 atoms, 234 k-points, 3 steps) on 16 vCPUs, summing to 15 min.", "r²SCAN single point with band energies (18 atoms, 234 k-points, bands at 140 k-points, spin-polarised): 5.2 min on 16 vCPUs (AMD EPYC).", "Together these used 7.6 vCPU-hours."]}}